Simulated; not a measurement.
{"formula": "Sr3(PO4)2", "space_group": "R-3m", "property": "electronic permittivity and Born charges", "method": {"name": "HSE06 perturbation theory, with the ions held, on the structure from r²SCAN", "program": "dft", "known_error": "In our tests of HSE06 on 19 crystals without moments, the electronic permittivity was typically 2% from the measured one, and at worst 35% too low."}, "notes": ["The indices and the reflectance, at normal incidence, hold well below the gap and above the vibrations, and the polarisability is by Clausius and Mossotti's relation. A single permittivity is a mean over directions, and the single index and the reflectance follow from the mean electronic permittivity. The principal indices are listed lowest first, and the birefringence is their spread.", "Tensors have x along a and y in the plane of a and b, and a Born tensor is that of the atom at its site's listed position, with a row for each direction of the field. An element's sites are numbered in the structure's order.", "The structure's stability wasn't tested in HSE06.", "The remaining notes are on the crystal's structure and ground state.", "The gap in r²SCAN is typically 20 to 30% too narrow, by our tests."], "structure": {"cell": {"a": 5.391, "c": 19.822}, "sites": [["Sr", "3a", 0, 0, 0], ["Sr", "6c", 0, 0, 0.2066], ["P", "6c", 0, 0, 0.4067], ["O", "6c", 0, 0, 0.3294], ["O", "18h", 0.156, 0.844, 0.5668]], "relaxed_in": "r²SCAN", "starting_structure": "a measured one from the Crystallography Open Database"}, "values": {"electronic_permittivity": 2.88, "refractive_index": 1.7, "principal_refractive_indices": [1.693, 1.693, 1.704], "birefringence": 0.011, "reflectance_below_the_gap": 0.067, "electronic_polarisability_Å3_per_formula_unit": 15.3, "electronic_permittivity_tensor": [[2.87, 0, 0], [0, 2.87, 0], [0, 0, 2.9]], "born_charges_e": [{"site": "Sr1", "mean": 2.54, "tensor": [[2.57, 0, 0], [0, 2.57, 0], [0, 0, 2.48]]}, {"site": "Sr2", "mean": 2.65, "tensor": [[2.57, 0, 0], [0, 2.57, 0], [0, 0, 2.82]]}, {"site": "P", "mean": 3.34, "tensor": [[3.3, 0, 0], [0, 3.3, 0], [0, 0, 3.42]]}, {"site": "O1", "mean": -1.77, "tensor": [[-1.33, 0, 0], [0, -1.33, 0], [0, 0, -2.66]]}, {"site": "O2", "mean": -1.83, "tensor": [[-2.14, 0.35, 0.27], [0.35, -1.74, -0.15], [0.29, -0.17, -1.61]]}]}, "ground_state": {"method": "r²SCAN", "program": "dft", "energy_above_hull_meV_per_atom": 0, "magnetic_order": "none"}, "run_times": {"this_property": ["HSE06 single point (13 atoms, 16 k-points): 12 s on 16 vCPUs (AMD EPYC).", "HSE06 DFPT permittivity and Born charges with their ground state (13 atoms, 16 k-points): 34 s on 16 vCPUs (AMD EPYC).", "Together these used 12 vCPU-minutes."]}}